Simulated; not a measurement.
{"formula": "Ga2GeSe", "space_group": "I-42d", "property": "point defect", "of": {"defect": "Ge on Se's site"}, "method": {"name": "r²SCAN supercell at one k-point, searched from several starting structures in PBEsol, corrected for its size, and set against HSE06's band edges", "program": "VASP 6.6.1, with our DFT code for the band edges and the permittivity, and pydefect 0.10.1 for the correction", "known_error": "This sort of defect wasn't checked systematically, but donors' levels deeper than 0.1 eV were 0.4 eV from measured ones on average, and anion vacancies' 0.6 eV; formation energies were 0.5 eV off for Schottky and Frenkel pairs, nearly all in halides, and a like calculation of neutral oxygen vacancies was 0.8 eV off."}, "notes": ["Charges from 0 to −2 were calculated, in a supercell of 48 atoms whose images lie 10.7 Å apart. There, at one mean-value k-point, away from Γ, VASP relaxed seven defect structures with PBEsol, and then, with r²SCAN, the best at each charge that the defect held. A relaxation stops, often at its first step in the second functional, once it is predicted to gain under 4 meV more in the first or 8 meV in the second, and that gain is counted. One that runs out of steps may have up to 50 meV left. The size correction (after Kumagai and Oba) uses a static permittivity of 15.5 to 16.4 by axis.", "Only the nearest neighbours are listed, so longer bonds may be left out."], "caution": "Some of these results are doubtful; see the notes after them.", "structure": {"cell": {"a": 5.728, "c": 11.579}, "sites": [["Ga", "8d", 0.2283, 0.25, 0.125], ["Ge", "4a", 0, 0, 0], ["Se", "4b", 0, 0, 0.5]], "relaxed_in": "r²SCAN", "starting_structure": "a calculated one from the Alexandria database"}, "values": {"host_band_gap_eV": 1.2, "stable_charges": [0, -1, -2], "further_charges_may_be_stable": true, "transition_levels": [{"charges": "0/-1", "above_valence_band_eV": 0.28, "below_conduction_band_eV": 0.92}, {"charges": "-1/-2", "above_valence_band_eV": 0.55, "below_conduction_band_eV": 0.65}], "formation_energy_with_fermi_level_at_valence_band_top_eV": {"0": 1.25, "-1": 1.53, "-2": 2.08}, "formation_energy_with_fermi_level_in_mid_gap_eV": 0.88, "growth_for_these_energies": {"favours_the_defect": "most", "chemical_potentials_from_elements_at_0_K_eV": {"Ge": 0.0, "Se": -1.41}, "in_equilibrium_with": ["elemental Ga", "elemental Ge"]}, "opposite_growth": {"chemical_potentials_from_elements_at_0_K_eV": {"Ge": 0.0, "Se": -1.36}, "in_equilibrium_with": ["solid GaSe from the Materials Project"], "adds_to_formation_energy_eV": 0.05}, "unpaired_electrons": {"0": 0, "-1": 1, "-2": 0}}, "ground_state": {"method": "r²SCAN", "program": "our DFT code", "energy_above_hull_meV_per_atom": 0, "magnetic_order": "none"}, "notes_on_the_results": {"notes": ["Aligned by the mean electrostatic potential, HSE06's valence-band top lies 0.15 eV below r²SCAN's, and its conduction-band bottom 0.22 eV above r²SCAN's, whose gap is 0.83 eV with the supercell's settings. Unless it is said below, a deep level stays put while those edges move, so its depth changes by that edge's shift.", "At a charge of 0 and −1 the hole has a wide orbital made of the band's own states, so that hole's energy is counted from the valence-band top, and moves with it from r²SCAN to HSE06.", "At a charge of −2, it has 4 Ga at 2.41 Å, where Se had 4 Ga at 2.56 Å. At a charge of −1, with one unpaired electron and 55% of the atoms' spin on three Ge and two Ga, it has 4 Ga at 2.42 to 2.47 Å, where Se had 4 Ga at 2.56 Å. At a charge of 0, it has 4 Ga at 2.43 to 2.55 Å, where Se had 4 Ga at 2.56 Å.", "The following capture's numbers are only for information, and aren't settled, since a carrier has a wide orbital, which so small a cell confines. At a charge of −1 the defect can capture an electron from the conduction-band bottom, which frees 0.65 eV. The atoms then move, by 1.8 amu^½ Å in mass-weighted distance, and give 0.17 eV to phonons, so the emission peaks at 0.48 eV. Of that relaxation, 0.05 eV is the correction for the cell's size, mostly for the ions' polarisation beyond it. The motion and its forces are only those within the cell. By the forces that set off that motion, the phonons' mean energy is 25 meV, and so the Huang–Rhys factor is 6.6. That makes the band 0.15 eV wide at half its height in the cold, and 0.23 eV at 300 K. The two states' parabolas cross 0.35 eV up, which is the classical barrier to capture without light. Any error in HSE06's gap passes into these energies.", "No run was made at a positive charge, since the search stops where PBEsol shows no level of the defect's own for more holes, so such a state isn't ruled out.", "With the Fermi level less than 0.16 eV below the conduction-band bottom its energy is below zero, so it would form until it had pushed the Fermi level back.", "The remaining notes are on the crystal's structure and ground state.", "At its size, the gap in r²SCAN is typically 20 to 40% too narrow, by our tests, and can be under half the real one."]}, "run_times": {"this_property": ["Our DFT code, r²SCAN single point (8 atoms, 75 k-points): 15 s on 4 vCPUs (Intel Xeon).", "Our DFT code, HSE06 single point with band energies (8 atoms, 75 k-points, bands at 1 k-point): 26 s on 16 vCPUs (AMD EPYC).", "Our DFT code, r²SCAN single point with band energies (8 atoms, 5×5×5 k-mesh, bands at 4 k-points): 10 s on 4 vCPUs (AMD EPYC).", "Our DFT code, r²SCAN DFPT Γ-point phonons, permittivity and Born charges with their ground state (8 atoms, 147 k-points, further k-points of its own for the field's response): 79 s on 16 vCPUs (AMD EPYC).", "pydefect, finite-size charge corrections, 7 runs: 2 to 3 s each on 4 vCPUs, summing to 16 s.", "Its runs, timed or not, include those on the perfect crystal, and any on an element, but not those behind its hull of competing phases."]}}